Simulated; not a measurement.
{"formula": "Bi10Te3", "space_group": "R-3m", "property": "surface energy and work function", "of": {"face": "(1 0 -1 1)", "termination": "Te, with Bi at 0.61 Å and Bi at 1.21 Å beneath it as cut"}, "method": {"name": "r²SCAN+rVV10 on a slab", "program": "dft", "known_error": "In our r²SCAN tests, work functions were 0.2 eV too low on average and up to 0.7 (37 faces of 16 crystals), and five elements' mean surface energies within 21% of measurement; compounds' are untested."}, "notes": ["The surface stress is rough: in our test on one face of a metal, it went from 0.8 to 1.9 N/m with the mesh and the thickness.", "Layers, chains or molecules can stay where the learned potential left them, with forces under the limit, so the outer atoms' moves are unsure.", "The cut isn't flat, but goes round some atoms.", "The slab is bare and stoichiometric. A learned potential (PET-OMat) chose its cut and starting positions, from which r²SCAN+rVV10 relaxed it, with its middle held. A reconstruction may have been missed, and no other thickness was tried.", "The values leave out spin–orbit coupling."], "caution": "The crystal's structure or ground state is in some doubt; see the notes after the results.", "values": {"surface_energy_J_per_m2": 0.53, "work_function_eV": 4.22, "tensile_surface_stress_averaged_over_directions_N_per_m": 0.9, "outer_atoms_move_out_from_slab_middle_A": {"Te": -0.24}}, "structure": {"cell": {"a": 4.479, "c": 79.281}, "sites": [["Bi", "6c", 0, 0, 0.0784], ["Bi", "6c", 0, 0, 0.151], ["Bi", "6c", 0, 0, 0.2344], ["Bi", "6c", 0, 0, 0.3083], ["Bi", "6c", 0, 0, 0.4638], ["Te", "3a", 0, 0, 0], ["Te", "6c", 0, 0, 0.3795]], "relaxed_in": "r²SCAN+rVV10", "starting_structure": "a calculated one, made by putting other elements into a structure from the Materials Project or the Crystallography Open Database and relaxing it with the learned potential PET-OMat", "slab": {"atoms": 39, "thickness_A": 11.6, "surface_cell": {"a": 4.48, "b": 26.55, "gamma": 94.8}}}, "ground_state": {"method": "r²SCAN+rVV10", "program": "dft", "energy_above_hull_meV_per_atom": 6, "magnetic_order": "none"}, "notes_on_the_results": {"notes": ["The cut breaks 3.4 Bi–Bi (3.06 Å) and 3.4 Bi–Te (3.08 to 3.26 Å) bonds per nm², besides 4.2 Bi–Bi (3.59 to 3.60 Å) and 3.4 Bi–Te (3.63 Å) contacts, for the two new faces together.", "Another cut of this face gives 0.63 J/m².", "The remaining notes are on the crystal's structure and ground state.", "The ground state's bands, in r²SCAN+rVV10, touch or overlap only slightly, and that functional can close a real gap."]}, "run_times": {"this_property": ["The learned potential PET-OMat, first guess at the structure, which DFT may not use (13 atoms): 12 s on 4 vCPUs (AMD EPYC).", "The learned potential PET-OMat, screening and relaxations of candidate slabs, 3 runs (at most 128 atoms): from 59 s (1 face) to 7.3 min (16 faces) on 16 vCPUs (AMD EPYC), summing to 10 min.", "r²SCAN+rVV10 relaxation in a fixed cell, 4 runs (cell with vacuum): from 14 s (13 atoms, 81 k-points, 5 steps) to 5.2 min (39 atoms, 18 k-points, 20 steps) on 16 vCPUs (AMD EPYC), summing to 10 min.", "r²SCAN+rVV10 single point, 5 runs: from 13 s (13 atoms, 169 k-points, cell with vacuum) to 1.8 min (52 atoms, 26 k-points, cell with vacuum) on 16 vCPUs (AMD EPYC), summing to 6.5 min.", "r²SCAN+rVV10 single point (13 atoms, 507 k-points): 30 s on 16 vCPUs (AMD EPYC).", "r²SCAN+rVV10 single point (13 atoms, 520 k-points): 2.5 min on 4 vCPUs (Intel Xeon 6975P-C).", "Together these used 7.4 vCPU-hours.", "These runs were for 4 cuts of its faces together."]}}